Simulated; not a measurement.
{"formula": "Gd6Co2Al", "space_group": "Immm", "property": "magnetic ground state among collinear orders", "method": {"name": "r²SCAN", "program": "dft", "known_error": "On metals of V to Ni other than oxides and halides in our tests, it told rightly whether a magnet has a net moment or is an antiferromagnet in 82 of 96, made strong magnets' net moments 14% too large on average, and gave moments to 13 of 22 that have no magnetic order. Its competing phases and elements may have used any of our builds. Put on one zero, their energies agreed within 0.13 meV per atom in nine of ten, but about one magnetic run in fifty ended in another state."}, "notes": ["The moments are spins alone, and a site's is that within a sphere whose radius is about 0.4 of its atom's shortest bond.", "A label such as Gd1 counts that element's sites, in the structure's order.", "r²SCAN puts the magnetic metals Cr, Fe and Co too low in energy beside many of their compounds, so one that has been made can seem unstable, most of all where that element is among its competing phases.", "Plain r²SCAN's moments in the antiferromagnetic metals that we tested were about right where the measured ones are large, but 1 to 2 μB too high where those are about 2 μB or less. Plain r²SCAN also gives moments, small or large, to many metals that have no magnetic order."], "caution": "Some of these results are doubtful; see the notes after them.", "structure": {"cell": {"a": 9.258, "b": 9.64, "c": 10.384}, "sites": [["Gd", "8l", 0, 0.306, 0.235], ["Gd", "8m", 0.1853, 0, 0.1704], ["Gd", "8n", 0.2871, 0.3167, 0], ["Co", "4g", 0, 0.1662, 0], ["Co", "4i", 0, 0, 0.3942], ["Al", "2b", 0, 0.5, 0.5], ["Al", "2d", 0.5, 0, 0.5]], "relaxed_in": "r²SCAN", "starting_structure": "a calculated one from the Open Quantum Materials Database"}, "values": {"magnetic_order": "antiferromagnetic", "kind_of_order_is_decided_in_this_method": false, "net_moment_μB_per_formula_unit": 0.0, "site_moments_μB": {"Gd1": [7.35, -7.35], "Gd2": [7.25, -7.25], "Gd3": [7.2, -7.2], "Co1": [1.27, -1.27], "Co2": [1.43, -1.43], "Al1": [0.08, -0.08]}, "list_of_orders": [{"order": "Co opposed to Gd (spins opposed in none of the Co2–Co2 pairs at 2.22 Å, none of the Co1–Co2 pairs at 4.34 Å, none at 5.76 Å, none of the Gd3–Gd3 pairs at 3.55 Å, none of the Gd1–Gd3 pairs at 3.55 Å and all of the Co1–Gd1 pairs at 2.75 Å)", "energy_meV_per_magnetic_atom": 0}, {"order": "the ground state's order (spins opposed in none of the Co2–Co2 pairs at 2.22 Å, none of the Co1–Co2 pairs at 4.34 Å, all at 5.76 Å, none of the Gd3–Gd3 pairs at 3.55 Å, none of the Gd1–Gd3 pairs at 3.55 Å and all of the Co1–Gd1 pairs at 2.75 Å)", "energy_meV_per_magnetic_atom": 0.1}, {"order": "spins opposed in none of the Co2–Co2 pairs at 2.22 Å, none of the Co1–Co2 pairs at 4.34 Å, none at 5.76 Å, half of the Gd3–Gd3 pairs at 3.55 Å, 1/4 of the Gd1–Gd3 pairs at 3.55 Å and all of the Co1–Gd1 pairs at 2.75 Å", "energy_meV_per_magnetic_atom": 8.2}, {"order": "spins opposed in all of the Co2–Co2 pairs at 2.22 Å, half of the Co1–Co2 pairs at 4.34 Å, half at 5.76 Å, all of the Gd3–Gd3 pairs at 3.55 Å, all of the Gd1–Gd3 pairs at 3.55 Å and all of the Co1–Gd1 pairs at 2.75 Å (0.8 to 1.2 μB on Co)", "energy_meV_per_magnetic_atom": 35}]}, "ground_state": {"method": "r²SCAN", "program": "dft", "energy_above_hull_meV_per_atom": 9}, "notes_on_the_results": {"notes": ["By their coarse meshes of k-points, the list's energies can be several meV off.", "The magnetic order is undecided, since the lowest states are too close to rank with confidence. One of them has a net moment of 44.4 μB per formula unit, and the values are for another. Co spins are parallel out to 4.40 Å, and opposed in all of the Co1–Co2 pairs at 5.74 Å and in none of the Co1–Co1 pairs at 6.44 Å. Gd spins are parallel out to 3.54 Å, and opposed in all of the Gd1–Gd2 pairs at 3.60 Å and in all of the Gd1–Gd3 pairs at 3.61 Å.", "This is the lowest state found from 69 collinear starts. The list's distances and energies, per Gd or Co atom, are from rougher runs with fewer k-points, on the structure relaxed from parallel spins. With the two compared states relaxed and with the full k-points, this state lies 3.2 meV per Gd or Co atom below the state that parallel spins led to. The order that is lowest in the list ends 3.2 meV per Gd or Co atom above this one. Some spins of a parallel start turned over by themselves, so there is no relaxed parallel state to compare with. The list leaves out further states, from +11.3 up."]}}